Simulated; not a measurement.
{"formula": "In2TeSe4", "space_group": "I4/m", "property": "electric field gradients and quadrupole couplings", "method": {"name": "r²SCAN+rVV10", "program": "dft", "known_error": "In our tests on 74 crystals, 83 quadrupole couplings of various elements lay typically 10% from the measured ones, and within 25% four times in five, though small ones can be far off."}, "notes": ["The gradients are for atoms at rest. Vzz is the tensor's principal value of largest size. A coupling is the size of eQVzz/h, for the isotope's tabulated quadrupole moment Q (Stone, IAEA, INDC(NDS)-0833, 2021).", "Spin–orbit coupling is left out, which can move the gradients at and beside In and Te. In our tests it moved some heavy elements' by next to nothing, and Bi's in Bi₂Se₃ by over half.", "The remaining notes are on the crystal's structure and ground state.", "The gap in r²SCAN+rVV10 is typically 20 to 30% too narrow, by our tests."], "values": {"sites": {"In": {"Vzz_1e21_V_per_m2": -5.3, "asymmetry": 0.0, "Vzz_axis": "along c", "isotope": "115In", "quadrupole_coupling_size_MHz": 98.9, "highest_NQR_line_MHz": 16.5}, "Te": {"Vzz_1e21_V_per_m2": -126, "asymmetry": 0.0}, "Se": {"Vzz_1e21_V_per_m2": -8.89, "asymmetry": 0.04}}}, "structure": {"cell": {"a": 7.566, "c": 6.965}, "sites": [["In", "4d", 0, 0.5, 0.25], ["Te", "2a", 0, 0, 0], ["Se", "8h", 0.1891, 0.3236, 0]], "relaxed_in": "r²SCAN+rVV10", "starting_structure": "a calculated one from the Alexandria database"}, "ground_state": {"method": "r²SCAN+rVV10", "program": "dft", "energy_above_hull_meV_per_atom": 0, "magnetic_order": "none"}, "notes_on_the_results": {"notes": ["By Löwdin's projections, In's p orbital along the axis of Vzz holds 0.53 electrons, and the two across it 0.52 each on average. These counts move charge from anions to cations, so they compare only between sites with like neighbours, and to about 0.03 electron. In our tests an imbalance of under 0.2 electron followed the gradient poorly."]}, "run_times": {"this_property": ["r²SCAN+rVV10 single point with electric field gradients (7 atoms, 192 k-points): 15 s on 4 vCPUs (AMD EPYC).", "r²SCAN+rVV10 single point (7 atoms, 192 k-points): 19 s on 4 vCPUs (AMD EPYC).", "Together these used 2.3 vCPU-minutes."]}}